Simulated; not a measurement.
{"material": "amorphous SiO₂/largely crystalline HfO₂ with an oxide layer of 50% Ce and 50% Cs, at 3.6×10¹⁴ cations/cm²", "family": "thinner and thicker dipole layers between amorphous silica and largely crystalline hafnia", "design": {"dopant": "Ce", "codopant": "Cs", "share": 50, "cations": 4}, "added_cations_1e14_per_cm2": {"Ce": 1.81, "Cs": 1.81}, "method": "Learned potentials made this structure. NEP89 quenched the two films, and PET-MAD relaxed them, and then, with every mass set to 25 u, melted the middle of the stack at 5000 K, held it at 3200 K for 4.5 ps, cooled it to 1400 K in 9 ps and then to 100 K, and relaxed it. r²SCAN at 500 eV (PAW, Γ point, dipole correction) then relaxed it for up to 12 steps, towards 0.12 eV/Å. Atoms tagged 0 stayed where the potentials put them, and those tagged 2 moved as one body. The undoped stacks' and crystalline oxides' values were calculated beforehand in the DFT code, with the same PAW files. A threshold shift is the vacuum step of a blank, which is the same stack with a layer of HfO₂, less this stack's. The blank's layer has as many cations as this one. What HSE06 adds to the blank is taken from a blank with eight. No cell was tested for whether bonds still join the silica to the hafnia.", "check_against_measurements": "At this dose the method failed its check. With La, Al and Y, mean shifts from the blank were 0.165 V off, where predicting no shift gives 0.166, though the three came out in the measured order. From the stack with no layer, which wasn't the check's zero, they were 0.05 V off. The measured values were interpolated or scaled from other doses, and the other elements and quantities are unchecked at this one. No measured shift was compared for Ce. No measured shift was compared for Cs.", "limits": "There is no silicon channel, gate metal or fixed charge, and the layer was put at the interface by hand. The potentials have no explicit long-range electrostatics. PET-MAD's energies favour large dipoles more than r²SCAN's do, so it probably exaggerates differences between layers. The slab's free faces can set its gap. The melt's height is fixed by an assumed volume for each oxide, which the added thickness mostly repeats.", "note": "This is one small glass. Its step scatters from glass to glass by 0.6 to 1.2 V, depending on the layer, so only the mean of many is a prediction. A state's shares are as the DFT code divides it among the atoms, and another division would give other shares.", "zero_of_the_shifts": "The blank only adds HfO₂ to HfO₂, which should shift nothing, yet its vacuum step lies 0.21 ± 0.05 V from that of the stack with no layer, for an unknown cause. So the zero of these shifts is unsure by about that much, and those from the blank were mostly more negative than the measured ones.", "threshold_shift_of_all_cells_V": {"mean": -0.886, "standard_error": 0.075, "cells": 119, "mean_from_the_stack_with_no_layer": -0.658}, "r2SCAN": {"vacuum_step_hafnia_less_silica_eV": -0.276, "slab_gap_eV": 1.962, "highest_filled_state_shares": {"O": 0.88, "Si": 0.01, "Hf": 0.02, "Ce": 0.08, "Cs": 0.01}, "lowest_empty_state_shares": {"O": 0.05, "Si": 0.0, "Hf": 0.0, "Ce": 0.95, "Cs": 0.0}, "threshold_shift_V": -0.401, "largest_force_left_eV_per_angstrom": 0.044, "dopants": {"Ce": {"effective_coordination_number": 4.69, "oxygen_bond_angstrom": 2.196, "share_of_its_oxygens_on_Si": 0.18, "share_of_its_oxygens_on_Hf": 0.82}, "Cs": {"effective_coordination_number": 8.37, "oxygen_bond_angstrom": 3.2, "share_of_its_oxygens_on_Si": 0.8, "share_of_its_oxygens_on_Hf": 0.2}}, "Si_O_Si_bridges": 46, "oxygens_on_one_Si": 4, "O_O_bonds": 0}, "structure_from_the_learned_potentials": {"cell_angstrom": [10.5, 10.5, 28.0], "elements": "O Si O Si O O O O O O Si O Si O O O O Si O Si O O O Si O O Si O O O O Si Si Si O O Si O Si O O O O O O O Si Si Si O Si O Si Si O Si O O O O Si O Si Si O O O O O O Si O O Hf O O O O O O O Hf O O Hf O O Hf Hf Hf Hf O O O O O Hf O O O O O Hf O Hf Hf Hf O Hf O Hf Hf O O O Hf O Hf Hf O O O O Hf O O O O O O Hf O O Hf O O Hf O O Hf Hf O O O Ce O Cs Ce O O O O Cs", "tags": "100011000101101101011011100110011111000111001110001001111000010000000100112112122211122211122211212112212121122112112112212212222112221121122211111111111", "positions_angstrom": [[1.212, 2.895, 10.33], [8.499, 0.38, 6.321], [6.005, 5.307, 7.913], [9.253, 5.872, 6.856], [7.143, 2.11, 11.896], [7.001, 3.773, 9.795], [2.183, 1.842, 8.102], [8.112, 10.235, 7.764], [0.698, 2.908, 6.182], [6.138, 9.05, 9.22], [9.8, 2.844, 7.029], [9.809, 6.02, 10.455], [0.972, 1.768, 9.21], [5.594, 0.103, 7.295], [3.016, 0.259, 17.15], [9.127, 0.501, 11.056], [1.512, 9.627, 7.77], [6.481, 8.534, 10.714], [10.091, 1.973, 8.365], [9.118, 7.274, 9.718], [3.052, 3.682, 11.989], [7.318, 10.379, 5.309], [6.829, 1.001, 9.629], [4.168, 4.506, 11.19], [6.876, 9.854, 11.619], [7.854, 5.862, 6.024], [1.434, 7.113, 6.007], [0.523, 9.502, 12.226], [2.925, 8.292, 9.726], [1.994, 0.681, 5.741], [9.397, 4.352, 7.395], [1.677, 8.93, 13.279], [10.381, 9.961, 10.846], [1.449, 3.261, 11.916], [9.597, 6.548, 13.054], [5.101, 8.003, 11.349], [5.011, 2.874, 6.106], [5.503, 6.865, 5.806], [4.252, 7.87, 5.814], [7.656, 7.45, 10.484], [2.647, 7.991, 12.312], [0.957, 0.353, 10.004], [9.069, 6.907, 8.12], [4.816, 9.271, 5.098], [9.901, 8.682, 9.949], [3.618, 5.986, 10.927], [7.043, 3.699, 11.42], [2.5, 8.381, 8.162], [2.096, 2.129, 6.497], [8.59, 2.023, 6.299], [3.542, 7.576, 11.076], [5.71, 4.23, 5.525], [5.738, 3.947, 8.79], [9.673, 5.416, 11.966], [8.327, 4.444, 12.012], [7.546, 0.752, 11.082], [0.469, 4.49, 12.246], [1.685, 7.072, 7.626], [0.053, 6.23, 5.888], [9.991, 10.393, 6.015], [1.025, 9.971, 6.24], [4.402, 3.892, 9.696], [6.66, 10.376, 8.477], [6.28, 5.552, 6.312], [3.852, 8.416, 7.281], [5.303, 1.534, 5.224], [3.381, 3.003, 6.072], [5.571, 2.79, 7.651], [1.128, 8.597, 5.412], [1.303, 2.056, 12.93], [5.718, 0.02, 5.672], [2.946, 6.941, 5.321], [4.861, 2.636, 18.57], [9.709, 1.498, 18.826], [6.362, 9.256, 21.082], [6.344, 5.329, 17.345], [5.624, 4.345, 11.947], [6.36, 4.009, 21.083], [1.256, 0.136, 19.157], [8.113, 3.683, 22.894], [8.112, 8.935, 22.895], [4.61, 5.124, 21.377], [10.08, 8.087, 16.92], [1.013, 7.89, 18.958], [1.123, 9.441, 17.446], [9.861, 9.258, 21.079], [1.119, 1.241, 22.842], [8.111, 10.372, 21.369], [2.778, 6.828, 18.784], [2.9, 1.547, 18.678], [1.166, 4.162, 17.302], [9.864, 1.283, 20.888], [4.613, 1.241, 22.841], [2.858, 4.011, 21.084], [0.926, 2.635, 18.641], [10.211, 5.555, 16.894], [4.613, 10.371, 21.37], [8.024, 7.84, 18.483], [1.109, 3.681, 22.902], [0.957, 8.016, 14.384], [4.544, 5.352, 19.206], [6.362, 6.534, 20.892], [2.861, 7.787, 22.474], [8.0, 5.912, 15.088], [2.861, 2.534, 22.469], [4.455, 4.287, 17.376], [9.862, 2.537, 22.47], [4.902, 4.737, 15.422], [6.196, 6.212, 15.585], [1.107, 8.934, 22.896], [1.111, 5.122, 21.376], [4.559, 9.321, 17.587], [2.84, 8.258, 17.244], [2.864, 1.287, 20.882], [8.074, 2.477, 18.26], [9.709, 7.136, 14.995], [4.607, 3.681, 22.898], [6.451, 6.632, 18.859], [9.867, 6.637, 18.618], [9.864, 4.006, 21.083], [8.104, 1.244, 22.839], [0.869, 10.468, 15.652], [1.118, 6.494, 22.846], [1.11, 10.374, 21.369], [8.164, 5.489, 19.324], [2.866, 6.537, 20.889], [2.86, 9.262, 21.087], [9.861, 6.533, 20.892], [8.113, 6.493, 22.847], [8.053, 0.116, 19.315], [6.462, 1.391, 18.771], [6.36, 1.284, 20.883], [4.613, 8.931, 22.895], [6.362, 7.785, 22.474], [1.075, 5.354, 19.205], [0.657, 3.035, 15.732], [9.862, 7.789, 22.471], [2.794, 5.474, 17.249], [6.193, 0.154, 17.177], [6.359, 2.536, 22.467], [8.113, 5.123, 21.374], [4.612, 6.491, 22.851], [5.874, 7.968, 16.565], [4.552, 0.126, 19.236], [8.102, 9.357, 16.912], [2.93, 2.912, 17.046], [3.814, 0.674, 11.213], [1.957, 1.444, 15.015], [8.419, 8.635, 14.985], [9.777, 0.177, 17.401], [4.701, 7.886, 18.98], [2.638, 10.15, 13.734], [8.391, 3.023, 15.092]]}, "structure_after_r2SCAN": {"cell_angstrom": [10.5, 10.5, 28.0], "elements": "O Si O Si O O O O O O Si O Si O O O O Si O Si O O O Si O O Si O O O O Si Si Si O O Si O Si O O O O O O O Si Si Si O Si O Si Si O Si O O O O Si O Si Si O O O O O O Si O O Hf O O O O O O O Hf O O Hf O O Hf Hf Hf Hf O O O O O Hf O O O O O Hf O Hf Hf Hf O Hf O Hf Hf O O O Hf O Hf Hf O O O O Hf O O O O O O Hf O O Hf O O Hf O O Hf Hf O O O Ce O Cs Ce O O O O Cs", "tags": "100011000101101101011011100110011111000111001110001001111000010000000100112112122211122211122211212112212121122112112112212212222112221121122211111111111", "positions_angstrom": [[1.217, 2.982, 10.234], [8.499, 0.38, 6.321], [6.005, 5.307, 7.913], [9.253, 5.872, 6.856], [7.08, 2.095, 11.893], [7.003, 3.748, 9.777], [2.183, 1.842, 8.102], [8.112, 10.235, 7.764], [0.698, 2.908, 6.182], [6.136, 9.046, 9.205], [9.8, 2.844, 7.029], [9.793, 6.046, 10.446], [0.974, 1.781, 9.202], [5.594, 0.103, 7.295], [2.546, 0.512, 16.935], [9.095, 0.537, 11.036], [1.512, 9.627, 7.77], [6.446, 8.533, 10.706], [10.091, 1.973, 8.365], [9.087, 7.29, 9.718], [3.06, 3.664, 11.956], [7.318, 10.379, 5.309], [6.803, 1.002, 9.622], [4.169, 4.53, 11.192], [6.86, 9.847, 11.609], [7.854, 5.862, 6.024], [1.434, 7.113, 6.007], [0.454, 9.505, 12.208], [2.891, 8.281, 9.735], [1.994, 0.681, 5.741], [9.397, 4.352, 7.395], [1.541, 8.935, 13.333], [10.342, 9.989, 10.832], [1.446, 3.31, 11.816], [9.482, 6.5, 13.041], [5.05, 8.043, 11.344], [5.011, 2.874, 6.106], [5.503, 6.865, 5.806], [4.252, 7.87, 5.814], [7.617, 7.44, 10.475], [2.589, 8.034, 12.356], [0.941, 0.381, 10.014], [9.069, 6.907, 8.12], [4.816, 9.271, 5.098], [9.846, 8.716, 9.927], [3.591, 6.007, 11.003], [7.043, 3.68, 11.398], [2.5, 8.381, 8.162], [2.096, 2.129, 6.497], [8.59, 2.023, 6.299], [3.48, 7.6, 11.119], [5.71, 4.23, 5.525], [5.738, 3.947, 8.79], [9.663, 5.404, 11.941], [8.367, 4.367, 11.956], [7.512, 0.75, 11.075], [0.52, 4.562, 12.185], [1.685, 7.072, 7.626], [0.053, 6.23, 5.888], [9.991, 10.393, 6.015], [1.025, 9.971, 6.24], [4.398, 3.957, 9.681], [6.66, 10.376, 8.477], [6.28, 5.552, 6.312], [3.852, 8.416, 7.281], [5.303, 1.534, 5.224], [3.381, 3.003, 6.072], [5.571, 2.79, 7.651], [1.128, 8.597, 5.412], [1.236, 2.047, 12.739], [5.718, 0.02, 5.672], [2.946, 6.941, 5.321], [4.437, 2.89, 18.288], [9.262, 1.744, 18.582], [5.92, 9.515, 20.829], [5.918, 5.58, 17.116], [5.638, 4.359, 11.924], [5.917, 4.269, 20.83], [0.8, 0.398, 18.928], [7.67, 3.942, 22.641], [7.67, 9.194, 22.642], [4.168, 5.383, 21.124], [9.642, 8.332, 16.772], [0.6, 8.139, 18.764], [0.685, 9.665, 17.251], [9.418, 9.517, 20.826], [0.676, 1.5, 22.589], [7.668, 10.632, 21.116], [2.358, 7.066, 18.538], [2.466, 1.81, 18.451], [0.751, 4.393, 17.033], [9.422, 1.542, 20.635], [4.17, 1.5, 22.588], [2.416, 4.27, 20.831], [0.485, 2.881, 18.375], [9.818, 5.837, 16.607], [4.17, 10.63, 21.117], [7.594, 8.118, 18.279], [0.667, 3.94, 22.649], [0.731, 8.021, 14.372], [4.093, 5.614, 18.943], [5.919, 6.793, 20.639], [2.418, 8.046, 22.221], [7.608, 6.029, 14.881], [2.418, 2.794, 22.216], [4.032, 4.558, 17.115], [9.419, 2.796, 22.217], [4.52, 5.0, 15.162], [5.83, 6.456, 15.352], [0.664, 9.194, 22.643], [0.669, 5.381, 21.124], [4.13, 9.56, 17.35], [2.412, 8.507, 17.032], [2.421, 1.547, 20.629], [7.628, 2.728, 18.016], [9.384, 7.208, 14.926], [4.165, 3.94, 22.645], [6.02, 6.909, 18.605], [9.435, 6.894, 18.417], [9.422, 4.266, 20.83], [7.662, 1.504, 22.586], [0.425, 10.581, 15.397], [0.675, 6.753, 22.593], [0.668, 10.633, 21.116], [7.739, 5.75, 19.06], [2.423, 6.796, 20.636], [2.417, 9.521, 20.834], [9.418, 6.792, 20.639], [7.671, 6.752, 22.594], [7.619, 0.371, 19.051], [6.02, 1.635, 18.525], [5.917, 1.543, 20.63], [4.17, 9.19, 22.642], [5.92, 8.044, 22.221], [0.624, 5.594, 18.935], [0.225, 3.238, 15.488], [9.419, 8.049, 22.218], [2.365, 5.725, 16.982], [5.762, 0.404, 16.914], [5.917, 2.795, 22.214], [7.671, 5.382, 21.121], [4.169, 6.75, 22.598], [5.484, 8.195, 16.394], [4.118, 0.388, 18.98], [7.684, 9.594, 16.666], [2.496, 3.168, 16.804], [3.777, 0.643, 11.472], [1.567, 1.584, 14.9], [8.015, 8.686, 14.82], [9.348, 0.456, 17.136], [4.27, 8.159, 18.759], [2.484, 10.143, 13.844], [7.891, 3.145, 15.022]]}, "run_times": ["melt and quench of 2 cells with the learned potential PET-MAD, 64 runs (153 atoms): 3,071 to 5,132 s each on 4 vCPUs (AMD EPYC, Intel Xeon).", "r²SCAN relaxation, 125 runs (153 atoms): 310 to 4,930 s each on 16 vCPUs (AMD EPYC, Intel Xeon).", "HSE06 single point, 4 runs (153 atoms): 398 to 984 s each on 16 vCPUs (AMD EPYC, Intel Xeon).", "r²SCAN relaxation, with no result as it passed its time limit: 21,604 s on 16 vCPUs (AMD EPYC)."]}